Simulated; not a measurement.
{"formula": "La2MgNiO6", "space_group": "R-3", "property": "point defect", "of": {"defect": "Mg on Ni's site"}, "method": {"name": "r²SCAN supercell at one k-point, searched from several starting structures in PBEsol, relaxed in VASP, given its energies by single points in our DFT code, corrected for its size, and set against HSE06's band edges", "program": "VASP 6.6.1 for the supercells' structures, with our DFT code for their energies, our DFT code for the band edges and the permittivity, and pydefect 0.10.1 for the correction", "known_error": "This sort of defect wasn't checked systematically, but donors' levels deeper than 0.1 eV were 0.4 eV from measured ones on average, and anion vacancies' 0.6 eV; formation energies were 0.5 eV off for Schottky and Frenkel pairs, nearly all in halides, and a like calculation of neutral oxygen vacancies was 0.8 eV off. All those tests but the oxygen vacancies' had VASP's energies for the supercells, and not our DFT code's. The cells weren't relaxed again in our DFT code, which would usually change the energies only slightly."}, "notes": ["Charges from 0 to −2 were calculated, in a supercell of 80 atoms whose images lie 10.8 Å apart. There, at one mean-value k-point, away from Γ, VASP relaxed nine defect structures with PBEsol, and then, with r²SCAN, the best at each charge that the defect held. A relaxation stops, often at its first step in the second functional, once it is predicted to gain under 4 meV more in the first or 8 meV in the second, and that gain is counted. One that runs out of steps may have up to 50 meV left. The size correction (after Kumagai and Oba) uses a static permittivity of 22 to 27 by axis.", "The remaining notes are on the crystal's structure and ground state.", "The gap in r²SCAN is typically 20 to 30% too narrow, by our tests."], "caution": "Some of these results are doubtful; see the notes after them.", "values": {"host_band_gap_eV": 2.67, "stable_charges": null, "transition_levels": [{"charges": "0/-1", "above_valence_band_eV": null, "below_conduction_band_eV": null}, {"charges": "-1/-2", "above_valence_band_eV": null, "below_conduction_band_eV": null}], "formation_energy_with_fermi_level_at_valence_band_top_eV": {"0": null, "-1": 3.9, "-2": 4.94}, "formation_energy_with_fermi_level_in_mid_gap_eV": 2.26, "growth_for_these_energies": {"favours_the_defect": "most", "chemical_potentials_from_elements_at_0_K_eV": {"Mg": -4.85, "Ni": -1.7}, "in_equilibrium_with": ["O₂ gas at 1000 K and 1 bar", "solid MgO from the Materials Project", "solid La₂O₃ from the Materials Project"]}, "opposite_growth": {"chemical_potentials_from_elements_at_0_K_eV": {"Mg": -4.62, "Ni": -1.25}, "in_equilibrium_with": ["solid LaNiO₃ from the Materials Project"], "adds_to_formation_energy_eV": 0.23}, "unpaired_electrons": {"0": null, "-1": 1, "-2": 0}}, "structure": {"cell": {"a": 5.474, "c": 13.174}, "sites": [["La", "6c", 0, 0, 0.2508], ["Mg", "3a", 0, 0, 0], ["Ni", "3b", 0, 0, 0.5], ["O", "18f", 0.0152, 0.4572, 0.2475]], "relaxed_in": "r²SCAN", "starting_structure": "a calculated one from the Materials Project"}, "ground_state": {"method": "r²SCAN", "program": "our DFT code", "energy_above_hull_meV_per_atom": 0, "magnetic_order": "none"}, "notes_on_the_results": {"notes": ["Aligned by the mean electrostatic potential, HSE06's valence-band top lies 0.65 eV below r²SCAN's, and its conduction-band bottom 0.47 eV above r²SCAN's, whose gap is 1.55 eV with the supercell's settings. Unless it is said below, a deep level stays put while those edges move, so its depth changes by that edge's shift.", "The formation energies and levels are from single points in our DFT code with r²SCAN, at the same k-point, on the structures that VASP relaxed: the perfect cell's and the defect's at charges of 0, −1 and −2, and also as the trapped hole distorts it. The elements' energies are our DFT code's too, as the chemical potentials are. The structures, the spins, the orbitals that decide which states count and the relaxation that follows a capture are VASP's. So are r²SCAN's own gap and band edges above.", "It isn't clear whether one of its orbitals shifts with a band edge from r²SCAN to HSE06, which leaves its acceptor level unsettled.", "At a charge of −2, it has 6 O at 2.00 Å, where Ni had 6 O at 1.87 Å. At a charge of −1, with one unpaired electron and 62% of the atoms' spin on eight O, it has 6 O at 1.99 Å, where Ni had 6 O at 1.87 Å. At a charge of 0, it has 6 O at 1.89 to 2.00 Å, where Ni had 6 O at 1.87 Å, and one O atom has moved 0.7 Å off its site, and two O have formed a bond of 1.53 Å.", "The following capture's numbers are only for information, and aren't settled, since its level may in truth be shallow. At a charge of −1 the defect can capture an electron from the conduction-band bottom, which frees 1.64 eV. The atoms then move, by 1.4 amu^½ Å in mass-weighted distance, and give 0.41 eV to phonons, so the emission peaks at 1.24 eV. Of that relaxation, 0.27 eV is the correction for the cell's size, mostly for the ions' polarisation beyond it. The motion and its forces are only those within the cell. By the forces that set off that motion, the phonons' mean energy is 50 meV, and so the Huang–Rhys factor is 8.2. That makes the band 0.33 eV wide at half its height in the cold, and 0.39 eV at 300 K. The two states' parabolas cross 0.94 eV up, which is the classical barrier to capture without light. Any error in HSE06's gap passes into these energies.", "This method has missed carriers that trap themselves on low-spin Co in its oxides, so it may miss one on Ni here, and a level near a band edge may in truth be deeper. No run was made at a positive charge, since the search stops where PBEsol shows no level of the defect's own for more holes, so such a state isn't ruled out.", "O₂ is taken as no richer than at 1000 K and 1 bar, and all else is at 0 K. With the Fermi level near enough to the conduction-band bottom its energy is below zero, so it would form until it had pushed the Fermi level back.", "This Mg has no valence electron left to give once the defect's charge is −2, so at 0 the further holes are on the host's atoms. Only the nearest neighbours are listed, so longer bonds may be left out. The host's Ni may turn high-spin beside a defect, which wasn't sought, so lower states may have been missed. In such a compound of Ni, HSE06's gap may be too wide as well as too narrow, and the levels' depths err with it. The edges' error also passes into the formation energies of charged states, and of those with a shallow or localised carrier.", "With two or more holes, this defect may have a lower structure than the search found, since two O atoms can then bond, and not every pair was tried. So the values that this is likeliest to change aren't given, and the others are for the structures that were found."]}, "run_times": {"this_property": ["Our DFT code, r²SCAN single point (10 atoms, 98 k-points): 15 s on 4 vCPUs (Intel Xeon).", "Our DFT code, HSE06 single point with band energies (10 atoms, 98 k-points, bands at 1 k-point): 42 s on 16 vCPUs (Intel Xeon).", "Our DFT code, r²SCAN single point with band energies (10 atoms, 162 k-points, bands at 4 k-points): 8 s on 4 vCPUs (Intel Xeon).", "Our DFT code, r²SCAN DFPT Γ-point phonons, permittivity and Born charges with their ground state (10 atoms, 5×5×5 k-mesh, further k-points of its own for the field's response): 14 s on 16 vCPUs (AMD EPYC).", "pydefect, finite-size charge corrections, 15 runs: 2 to 4 s each on 4 vCPUs, summing to 41 s.", "Our DFT code, r²SCAN single point, 5 runs (80 atoms, 1 k-point): from 31 s (charged cell) to 69 s (spin-polarised, charged cell) on 4 vCPUs (Intel Xeon), summing to 4.2 min.", "Our DFT code, r²SCAN single point with band energies (10 atoms, 162 k-points, bands at 18 k-points): 6 s on 4 vCPUs (Intel Xeon).", "Its runs, timed or not, include those on the perfect crystal, and any on an element, but not those behind its hull of competing phases."]}}